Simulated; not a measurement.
{"defect": "La in place of Hf", "place": "8.3 Å from the electrode's outer plane at interface 1, in the monoclinic HfO₂", "stack": "monoclinic HfO₂(010) between TiN(001) electrodes", "series": ["La in place of the oxide's cation, in a stack of monoclinic HfO₂(010) between TiN(001) electrodes, by its depth"], "model": "The clean cell has 288 atoms and an area of 107 Å², with sides of 10.6 and 10.7 Å. It repeats the electrode and the oxide with no vacuum, so it's a shorted capacitor with two interfaces, whose outer planes of metal are 21.5 Å apart. The electrode is 5 atomic planes of rock-salt TiN(001). It's strained by +2.5% and −3.0% in the plane, to fit the oxide, which has r²SCAN's lattice. The oxide has its exact formula, with no further oxygen for the electrode. From interface 1 to 2, its planes of 8 cations have 12, 12, 16, 16, 16, 16, 13 and 11 O atoms before, between and after them. The electrode has drawn O outwards, so that the oxide's outer layers are rebuilt and have O vacancies of their own. The learned potential PET-MAD annealed its faces from 2200 K, with springs that kept the electrode whole and the layers from mixing. r²SCAN took the lowest of 3 such stacks, tried 14 local disturbances on it (none of the last round lowered it by over 0.06 eV), and relaxed its atoms and period. It is one model, and a real interface has many structures. ", "method": "Plane-wave PAW DFT, with waves that fade out about a cutoff of 510 eV and end at 561, a shifted 2×2×1 k-mesh and 0.2 eV of Gaussian smearing, extrapolated to none. The meta-GGA r²SCAN and the screened hybrid HSE06 each relaxed all the atoms, and the meta-GGA LAK is a single point on r²SCAN's structures. Each functional's last run had a search for lower electronic states, and a free spin unless a note says otherwise. A hybrid gives the oxide the widest gap of these, and is the least suited to the metal. The learned potential PET-MAD relaxed 14 starts at this site. r²SCAN relaxed 2 of the resulting forms, and then the lowest with its ions moved as for a higher and a lower charge. HSE06 began from r²SCAN's lowest, from any near rival of another charge, and with those moves if a level lay near the Fermi level. Before r²SCAN's lowest form was chosen, another learned potential relaxed 64 distortions of the best so far, which gave no new form to try. The lattice is the clean stack's. Every formation energy includes r²SCAN's step to a 4×4×1 mesh, which is +0.02 eV. The oxide's band edges are its bulk's in the same functional, lined up by the potential at its inner atoms. The cell is neutral, so any charge on the defect comes from the electrodes, whose Fermi level sets it. Every value is for this cell's 9.4 × 10¹³ defects per cm², with no correction to a lone defect. Inside the oxide that density favours smaller charges, lowers a positive defect's levels and raises a negative one's. No value has vibrations or temperature.", "known_errors": "Against 10 measured barriers for electrons, in stacks with stoichiometric interfaces, HSE06 was 1.34 eV off on average (42% of their size), mostly too low. That failed our check, as it did no better between like cases than predicting no change. Against 8 measured barriers for electrons, in stacks with oxidised interfaces, HSE06 was 0.80 eV off on average (25% of their size), mostly too low. That failed our check, as it did no better between like cases than predicting no change. A defect's shift of the barrier had the measured sign in 9 of 9 cases in HSE06, as a median over sites, though 7 of those medians were under 0.1 eV. No formation energy or size of a shift was checked. Where this model's barriers differ from a real gate's, a defect inside the oxide can take another charge there, and its energy differs by about its charge times that. In r²SCAN, doubling the cell's area (at one k-point) lowered the formation energies of charged defects inside the oxide by 0.07 to 0.21 eV in HfO₂ (four cases, averaging 3.5% of their mean size) and by 0.4 to 0.5 eV in SiO₂ (three, 23%). It moved two in amorphous Al₂O₃ by −0.1 and +0.7 eV, the second of which had rebuilt the small cell's glass, and two at an interface by up to 0.06 eV. A harder search, from other random starts, agreed within 0.02 eV in 22 of 23 sampled cases, and lowered one O vacancy in a glass by 1.4 eV (23%). Both used only PET-MAD. Further starts from another learned potential lowered 5 of 50 cases by over 0.1 eV, by a median of 0.4 eV (19%) and up to 4.8, and the method says whether this case had those. No search annealed, so a lower form can still be missed, above all in a glass.", "notes": ["The clean oxide has filled states of its own in its gap, 0.6 eV under the Fermi level in r²SCAN."], "conventions": "A formation energy exchanges atoms with double hcp La and hcp Hf. A solid element has its r²SCAN structure and no spin, and a hybrid's energy for a metal is a doubtful zero. Edges and peaks count from the Fermi level, and the near atoms' places from the defect, with z rising through the oxide from interface 1 to 2. The barrier runs from the Fermi level to the oxide's conduction edge, and HSE06's is for its own relaxed stack. The bands' shift fades towards a far electrode because the two are shorted. A peak is one in the density of Kohn–Sham states on the oxide's atoms near the defect, between −5 and +2.8 eV, and isn't a charge transition level. An orbital of both spins that lay wholly on those atoms would count as two states. The defect's charge state counts from the clean site, and is inferred from the count of electrons, the spin and the electrode's gain of Bader electrons, where those agree. Other charge states are given if they were found within 0.7 eV in r²SCAN, or 0.35 in HSE06. The electrode's gain is a tenth to four fifths of the charge, since the oxide's polarisation offsets part of it, and its outer layer can take part.", "the_site_in_the_clean_stack_in_r²SCAN": [{"atom": "Hf184", "bonds_angstrom": ["O 2.02", "O 2.05", "O 2.12", "O 2.13", "O 2.15", "O 2.23", "O 2.32"], "bader_charge": 2.72}], "formation_energy_eV": {"HSE06": 0.43, "r²SCAN": 0.56}, "inferred_charge_state": {"HSE06": "−1", "LAK": "−1", "r²SCAN": "−1"}, "agreement_of_the_functionals": {"formation_energy": "the same sign in all, with a spread of 0.34 eV, or 58% of its mean size"}, "relaxed_structure": {"HSE06": {"bonds_angstrom": {"La289": {"O199": 2.24, "O176": 2.25, "O171": 2.33, "O188": 2.37, "O194": 2.38, "O189": 2.43, "O168": 2.56}}, "largest_move_of_a_host_atom_angstrom": {"within 5 Å": 0.38, "beyond": 0.18}, "near_atoms_angstrom": {"La289": [0.0, 0.0, 0.0], "O199": [0.93, -1.05, 1.75], "O176": [-0.37, -1.74, -1.38], "O171": [1.39, 1.07, -1.53], "O188": [-1.93, -1.12], "O194": [-1.38, 1.47, 1.26], "O189": [1.49, 1.51, 1.2], "O168": [-1.49, 1.08, -1.78], "Hf180": [-1.88, -2.83, -0.32], "O163": [2.47, -1.6, -1.78], "Hf203": [2.62, 0.03, 2.28], "Hf178": [-2.64, 2.25, -0.35], "Hf206": [0.03, 2.24, 2.68], "Hf158": [0.0, 2.44, -2.52], "Hf204": [-2.73, 0.01, 2.24], "Hf177": [2.69, 2.36, -0.39], "O174": [-0.95, 3.34, -0.95]}}, "r²SCAN": {"bonds_angstrom": {"La289": {"O199": 2.24, "O176": 2.25, "O171": 2.33, "O188": 2.38, "O194": 2.39, "O189": 2.44, "O168": 2.57}}, "largest_move_of_a_host_atom_angstrom": {"within 5 Å": 0.4, "beyond": 0.2}}}, "electrons": {"HSE06": {"oxide_edges_nearest_the_defect_in_the_clean_stack_eV": {"valence": -4.62}, "those_edges_as_the_layer_of_defects_shifts_them_eV": {"valence": -4.27, "conduction": 1.42}, "peaks_that_it_adds_in_that_gap": "none found", "bader_electrons_gained_by_the_electrode": -0.46, "bader_charges": {"La289": 2.18, "O199": -1.35, "O176": -1.33, "O171": -1.38, "O188": -1.35, "O194": -1.4, "O189": -1.4}, "their_changes_from_the_clean_stack": {"O199": 0.01, "O176": 0.02, "O171": 0.02, "O188": 0.01, "O194": 0.01, "O189": 0.01}, "spin_on_the_near_atoms_muB": 0.0, "shift_of_the_oxide's_bands_eV_by_distance_from_that_interface": {"5 Å": 0.18, "8 Å": 0.36, "12 Å": 0.35, "15 Å": 0.26, "17 Å": 0.17}}, "LAK": {"oxide_edges_nearest_the_defect_in_the_clean_stack_eV": {"valence": -3.96}, "those_edges_as_the_layer_of_defects_shifts_them_eV": {"valence": -3.57, "conduction": 1.23}, "peaks_that_it_adds_in_that_gap": "none found", "bader_electrons_gained_by_the_electrode": -0.46, "bader_charges": {"La289": 2.16, "O199": -1.35, "O176": -1.33, "O171": -1.37, "O188": -1.35, "O194": -1.4, "O189": -1.4}, "their_changes_from_the_clean_stack": {"O199": 0.02, "O176": 0.02, "O171": 0.03, "O188": 0.02, "O194": 0.01, "O189": 0.01}, "spin_on_the_near_atoms_muB": 0.0, "shift_of_the_oxide's_bands_eV_by_distance_from_that_interface": {"5 Å": 0.2, "8 Å": 0.39, "12 Å": 0.37, "15 Å": 0.29, "17 Å": 0.18}}, "r²SCAN": {"oxide_edges_nearest_the_defect_in_the_clean_stack_eV": {"valence": -3.8}, "those_edges_as_the_layer_of_defects_shifts_them_eV": {"valence": -3.43, "conduction": 1.15}, "peaks_that_it_adds_in_that_gap": "none found", "bader_electrons_gained_by_the_electrode": -0.43, "bader_charges": {"La289": 2.14, "O199": -1.32, "O176": -1.3, "O171": -1.35, "O188": -1.33, "O194": -1.38, "O189": -1.38}, "their_changes_from_the_clean_stack": {"O199": 0.01, "O176": 0.02, "O171": 0.03, "O188": 0.02, "O194": 0.01, "O189": 0.01}, "spin_on_the_near_atoms_muB": 0.0, "shift_of_the_oxide's_bands_eV_by_distance_from_that_interface": {"5 Å": 0.19, "8 Å": 0.37, "12 Å": 0.36, "15 Å": 0.27, "17 Å": 0.17}}}, "run_times": ["search of the defect's forms with the learned potential PET-MAD (288 atoms): 188 s on 16 vCPUs (Intel Xeon).", "relaxation with r²SCAN (288 atoms): 193 s on 16 vCPUs (AMD EPYC).", "single point with r²SCAN, 4 runs (288 atoms): 371 to 1,562 s each on 32 vCPUs (AMD EPYC).", "relaxation with r²SCAN, 4 runs (288 atoms): 617 to 1,335 s each on 32 vCPUs (AMD EPYC).", "relaxations with a learned potential, and not DFT (288 atoms): 17 s on one shared H100.", "single point with HSE06, 2 runs (288 atoms): 215 to 234 s each on one H200.", "relaxation with HSE06, 2 runs (288 atoms): 38 to 60 s each on one H200.", "single point with HSE06 (288 atoms): 270 s on one H100.", "single point with LAK, 2 runs (288 atoms): 1,003 to 1,608 s each on 32 vCPUs (AMD EPYC, Intel Xeon)."]}